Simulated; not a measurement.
{"formula": "SrDy2O4", "space_group": "Pnma", "property": "large polarons", "method": {"name": "r²SCAN, by Fröhlich's model and Feynman's solution of it, from the band masses, the Born charges and the vibrations at Γ", "program": "our DFT code", "known_error": "In our tests on six simple semiconductors and halides, the electrons' coupling lay within 20% of the value that follows from measurements in five (listed by Devreese, arXiv:cond-mat/0004497) and was half of it in CuCl (whose measured phonon we took from memory), and holes, edges of d or f bands and compounds of Pb, Bi or Po weren't tested; none of those tests used our PAW files with 4f in the core."}, "notes": ["With 4f held in the core, the band edges are those of the other electrons, and the real crystal may have a 4f level between them.", "Masses are in electron masses, at the polar phonons' energy from each band edge, and α is the Fröhlich coupling. The model leaves out short-range forces, which can trap a carrier whatever its α.", "The remaining notes are on the crystal's structure and ground state.", "Dy is calculated as trivalent, with its 4f electrons held in the core, so their moment and levels are left out. Its PAW file is pslibrary's, regenerated with an added f projector that was set by agreement with VASP.", "The gap in r²SCAN is usually too narrow, but the 4f levels that are left out, above all Pr's and Tb's, can really lie inside a wide gap, and make the real one narrower still."], "values": {"electron_frohlich_coupling": 2.75, "electron_polaron_binding_meV": 176, "electron_polaron_mass_m_e": 1.4, "hole_frohlich_coupling": 5.02, "hole_polaron_binding_meV": 335, "hole_polaron_mass_m_e": null, "mean_longitudinal_polar_phonon_meV": 62}, "structure": {"cell": {"a": 10.054, "b": 3.409, "c": 11.91}, "sites": [["Sr", "4c", 0.2479, 0.25, 0.1496], ["Dy", "4c", 0.0765, 0.25, 0.8892], ["Dy", "4c", 0.0782, 0.25, 0.3883], ["O", "4c", 0.0739, 0.25, 0.5778], ["O", "4c", 0.2879, 0.25, 0.8247], ["O", "4c", 0.3738, 0.25, 0.5195], ["O", "4c", 0.4861, 0.25, 0.2836]], "relaxed_in": "r²SCAN", "starting_structure": "a calculated one from the Materials Project"}, "ground_state": {"method": "r²SCAN", "program": "our DFT code", "energy_above_hull_meV_per_atom": 0, "magnetic_order_without_4f_moments": "none"}, "notes_on_the_results": {"notes": ["ε∞ is 3.90 and ε₀ is 19.0, and 1/ε∞ − 1/ε₀, as a mean over directions, is 0.203. The longitudinal polar modes that screen most lie between 50 and 76 meV.", "Electrons, at Γ: the conductivity mass is 0.78, and α uses ⟨√m⟩² = 0.79. Summed over the polar modes, α is 2.75, and with a mean phonon of 62 meV the length √(ħ/2mω) is 8.8 Å. The polaron is bound by 176 meV, and its mass is 1.4.", "Holes, at Γ: the conductivity mass is 3.0, and α uses ⟨√m⟩² = 2.7. Summed over the polar modes, α is 5.02, and with a mean phonon of 62 meV the length √(ħ/2mω) is 4.8 Å. The polaron is bound by 335 meV, and its mass is 12. So heavy a carrier, with so short a length, may really be a small polaron, which this model doesn't describe. The band is no ellipsoid, and by a rough estimate its warping could change the polaron's mass by over a fifth. So the polaron's mass counts as no value.", "Each band within 0.12 eV of an edge is calculated out to 0.4 Å⁻¹ from it, and interpolated smoothly between the calculated directions. The conductivity mass is from the carriers' mean squared speed in those bands, by Boltzmann's weights. Their kT is set to two fifths of the phonons' energy, so that a parabolic band's current would be carried at that energy.", "For the coupling and the range of masses, a band is taken as a parabola in each direction, which understates α and the polaron's mass where it flattens further out. Where it doesn't reach the phonons' energy, the parabola is fitted where it comes nearest to that, and is rough. In the coupling, a split-off band counts by its Boltzmann factor at 300 K, or is left out if it's over 0.04 eV away and flat in some direction. A polaron's mass is the conductivity mass times the factor that Feynman's whole solution gives for the ellipsoid that best fits its band."]}, "run_times": {"this_property": ["Our DFT code, r²SCAN DFPT Γ-point phonons, permittivity and Born charges with their ground state (28 atoms, 24 k-points, 160-point k-mesh for the field's response in a reduced basis): 7.9 min on 16 vCPUs (AMD EPYC).", "Our DFT code, r²SCAN single point with band energies (28 atoms, 24 k-points, bands at 56 k-points): 16 s on 16 vCPUs (AMD EPYC).", "Together these used 2.2 vCPU-hours."]}}